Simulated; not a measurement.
{"formula": "ZrCrFe", "space_group": "Amm2", "property": "electric field gradients and quadrupole couplings", "method": {"name": "r²SCAN", "program": "dft", "known_error": "In our tests on 74 crystals, none a known magnet or with a U, 83 quadrupole couplings lay typically 10% from the measured ones, but small ones can be far off, and in four salts with nearly degenerate d orbitals Fe's Mössbauer splittings were mostly 1.6 to 3 times too large."}, "notes": ["The gradients are for atoms at rest. Vzz is the tensor's principal value of largest size. A coupling is the size of eQVzz/h, for the isotope's tabulated quadrupole moment Q (Stone, IAEA, INDC(NDS)-0833, 2021). A site's number counts its element's sites in the structure's order.", "The gradients are those of the magnetic state, whose order, uneven filling of the orbitals or slight distortion can give a site a gradient or an asymmetry that the structure's symmetry forbids. Where it makes a site's atoms differ, the largest is given. An NQR line leaves out the hyperfine field of that order, which would split it.", "The remaining notes are on the crystal's structure and ground state.", "r²SCAN puts the magnetic metals Cr, Fe and Co too low in energy beside many of their compounds, so one that has been made can seem unstable, most of all where that element is among its competing phases.", "r²SCAN can give a metal moments that are too large, or that the real one lacks, and can choose the wrong order."], "structure": {"cell": {"a": 8.274, "b": 5.215, "c": 8.739}, "sites": [["Zr", "4c", 0.1904, 0, 0], ["Zr", "4c", 0.3159, 0, 0.3351], ["Cr", "2a", 0, 0, 0.4776], ["Cr", "2b", 0.5, 0, 0.8294], ["Cr", "4d", 0, 0.2535, 0.2384], ["Fe", "4c", 0.253, 0, 0.6644], ["Fe", "4e", 0.5, 0.2466, 0.0791]], "relaxed_in": "r²SCAN", "starting_structure": "a calculated one from the Materials Project"}, "values": {"sites": {"Zr1": {"Vzz_1e21_V_per_m2": -1.45, "asymmetry": 0.6, "isotope": "91Zr", "quadrupole_coupling_size_MHz": 6.17, "highest_NQR_line_MHz": 1.74}, "Zr2": {"Vzz_1e21_V_per_m2": -2.22, "asymmetry": 0.25, "isotope": "91Zr", "quadrupole_coupling_size_MHz": 9.46, "highest_NQR_line_MHz": 2.8}, "Cr1": {"Vzz_1e21_V_per_m2": -1.02, "asymmetry": 0.67, "Vzz_axis": "along a", "isotope": "53Cr", "quadrupole_coupling_size_MHz": 3.72, "highest_NQR_line_MHz": 1.99}, "Cr2": {"Vzz_1e21_V_per_m2": -1.31, "asymmetry": 0.27, "Vzz_axis": "along c", "isotope": "53Cr", "quadrupole_coupling_size_MHz": 4.75, "highest_NQR_line_MHz": 2.4}, "Cr3": {"Vzz_1e21_V_per_m2": 0.99, "asymmetry": 0.6, "Vzz_axis": "along a", "isotope": "53Cr", "quadrupole_coupling_size_MHz": 3.59, "highest_NQR_line_MHz": 1.9}, "Fe1": {"Vzz_1e21_V_per_m2": -1.63, "asymmetry": 0.14}, "Fe2": {"Vzz_1e21_V_per_m2": 1.65, "asymmetry": 0.53}}}, "ground_state": {"method": "r²SCAN", "program": "dft", "energy_above_hull_meV_per_atom": 122, "magnetic_order": "ferrimagnetic"}, "notes_on_the_results": {"notes": ["By Löwdin's projections, Cr1's d orbitals hold 5.11 electrons, and dxy + dx²−y² − (dxz + dyz)/2 − dz² is +0.05, with z along the axis of Vzz; Cr2's d orbitals hold 5.12 electrons, and dxy + dx²−y² − (dxz + dyz)/2 − dz² is +0.08, with z along the axis of Vzz; Cr3's d orbitals hold 5.11 electrons, and dxy + dx²−y² − (dxz + dyz)/2 − dz² is +0.11, with z along the axis of Vzz. These counts move charge from anions to cations, so they compare only between sites with like neighbours, and to about 0.03 electron. A positive imbalance makes Vzz more positive, but uneven p orbitals, which aren't counted, often outweigh it.", "At Zr1, Zr2, Fe1 and Fe2, a coarser mesh of k-points may change the gradient by up to a quarter, or by 0.04 × 10²¹ V/m² where it is small."]}, "run_times": {"this_property": ["r²SCAN single point with electric field gradients, 2 runs (12 atoms, spin-polarised): 68 s (500 k-points) and 2.2 min (960 k-points) on 16 vCPUs (AMD EPYC).", "r²SCAN single point (12 atoms, 500 k-points, spin-polarised): 82 s on 16 vCPUs (AMD EPYC).", "Together these used 75 vCPU-minutes."]}}